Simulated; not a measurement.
{"formula": "C14H19NO4", "space_group": "P-1", "property": "orbital make-up of the electronic states", "method": {"name": "r²SCAN+rVV10, with Löwdin's projections of the states", "program": "our DFT code", "known_error": "In our tests on 61 crystals, our DFT code and VASP agreed within 0.05 eV on a centre and 1 point on a share nine times in ten, but another choice of orbitals often changes a share by 10 to 60% of itself, and typically moves a centre by 0.1 eV, or by 0.3 for an early metal's d and 0.7 for a metal's p."}, "notes": ["Our DFT code projects the states on free atoms' orbitals, made orthogonal by Löwdin's method, and our own script averages over energy, so counts and shares are approximate.", "A shell's centre is the mean energy of the middle 80% of its filled states, over all its element's atoms, and its marks are the means around their 10% and 90% points. Its count includes its share of the bonds, so a formally empty shell has one too.", "Energies are from the valence-band top, and states are counted down to −12 eV. A shell may have gaps between its marks, so its centre is a mean and needn't be a level. Weight in a distant band can pull a mark far out, and the centre too.", "The shares of the highest filled and the lowest empty state are means over any states that are degenerate with them. Those within 0.3 eV can differ, since a flatter band nearby can outweigh that state.", "The rest of the states lies in shells that aren't named, such as most elements' outer s, or in no orbital, as between the atoms.", "The remaining notes are on the crystal's structure and ground state.", "In a crystal of molecules, the gap in r²SCAN+rVV10 was typically 35 to 45% narrower than by G₀W₀ in our tests."], "caution": "Some of these results are doubtful; see the notes after them.", "structure": {"cell": {"a": 7.693, "b": 7.946, "c": 10.916, "alpha": 88.34, "beta": 72.6, "gamma": 84.91}, "sites": [["C", "2i", 0.0523, 0.3947, 0.2635], ["C", "2i", 0.0689, 0.6085, 0.8196], ["C", "2i", 0.1317, 0.7687, 0.2233], ["C", "2i", 0.1304, 0.9288, 0.17], ["C", "2i", 0.2288, 0.6299, 0.1502], ["C", "2i", 0.2292, 0.9547, 0.0416], ["C", "2i", 0.2388, 0.4565, 0.2118], ["C", "2i", 0.2913, 0.3133, 0.4081], ["C", "2i", 0.2981, 0.0128, 0.4137], ["C", "2i", 0.3197, 0.657, 0.0216], ["C", "2i", 0.3237, 0.8176, 0.9665], ["C", "2i", 0.3323, 0.1451, 0.87], ["C", "2i", 0.3389, 0.4578, 0.3137], ["C", "2i", 0.3645, 0.325, 0.5218], ["H", "2i", -0.0096, 0.5944, 0.9198], ["H", "2i", 0.0577, 0.0364, 0.2276], ["H", "2i", 0.059, 0.7515, 0.3241], ["H", "2i", 0.134, 0.7268, 0.8078], ["H", "2i", 0.15, 0.0123, 0.4526], ["H", "2i", 0.1784, 0.5062, 0.7945], ["H", "2i", 0.2824, 0.0789, 0.8022], ["H", "2i", 0.299, 0.5744, 0.3692], ["H", "2i", 0.3136, 0.3669, 0.1356], ["H", "2i", 0.3063, 0.2337, 0.5959], ["H", "2i", 0.3492, 0.9064, 0.3489], ["H", "2i", 0.3164, 0.2807, 0.8543], ["H", "2i", 0.3282, 0.4516, 0.5622], ["H", "2i", 0.3583, 0.9992, 0.4925], ["H", "2i", 0.3907, 0.5503, 0.9621], ["H", "2i", 0.4014, 0.8336, 0.8668], ["H", "2i", 0.4766, 0.1048, 0.8562], ["H", "2i", 0.4868, 0.45, 0.2683], ["H", "2i", 0.5129, 0.3006, 0.4892], ["O", "2i", 0.0952, 0.3267, 0.4668], ["O", "2i", 0.1637, 0.7207, 0.5716], ["O", "2i", 0.2263, 0.1167, 0.9987], ["O", "2i", 0.348, 0.1616, 0.3395], ["N", "2i", 0.0108, 0.6654, 0.6212]], "relaxed_in": "r²SCAN+rVV10", "starting_structure": "a measured one from the Crystallography Open Database"}, "values": {"filled_shells": {"C 2p": {"electrons_per_atom": 2.8, "centre_eV": -5.18, "lower_mark_eV": -9.0, "upper_mark_eV": -1.7}, "H 1s": {"electrons_per_atom": 0.7, "centre_eV": -5.43, "lower_mark_eV": -9.5, "upper_mark_eV": -2.9}, "O 2p": {"electrons_per_atom": 4.3, "centre_eV": -4.09, "lower_mark_eV": -8.5, "upper_mark_eV": -0.9}, "N 2p": {"electrons_per_atom": 2.3, "centre_eV": -7.22, "lower_mark_eV": -10.8, "upper_mark_eV": -2.7}}, "shares_within_0.3_eV_of_the_valence_band_top_percent": {"C 2p": 48, "O 2p": 39, "N 2p": 6, "H 1s": 5, "the rest": 2}, "shares_within_0.3_eV_of_the_conduction_band_bottom_percent": {"C 2p": 72, "N 2p": 10, "O 2p": 6, "H 1s": 4, "the rest": 7}, "shares_of_the_highest_filled_state_percent": {"C 2p": 47, "O 2p": 40, "N 2p": 6, "H 1s": 5, "the rest": 2}, "shares_of_the_lowest_empty_state_percent": {"C 2p": 73, "N 2p": 10, "O 2p": 7, "H 1s": 3, "the rest": 8}}, "ground_state": {"method": "r²SCAN+rVV10", "program": "our DFT code", "energy_above_hull_meV_per_atom": 262, "magnetic_order": "none"}, "notes_on_the_results": {"notes": ["What a shell has below the lowest energy that is counted, as in the 2s bands of N, O and F, is left out, so its count can be short. That limit may run through a band here, so the marks and centres of N 2p may depend on it.", "The remaining notes are on the crystal's structure and ground state.", "Its volume ends 5% smaller than in the measured structure from which it began. The calculation leaves out thermal and zero-point expansion."]}, "run_times": {"this_property": ["Our DFT code, r²SCAN+rVV10 single point with density of states (76 atoms, 48 k-points, 336-point k-mesh for the density of states): 3.0 min on 16 vCPUs (Intel Xeon)."]}}